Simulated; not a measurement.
{"material": "amorphous Al₀.₇Zr₀.₃O₁.₆₅ on GaN", "family": "amorphous insulators on GaN and silicon carbide", "design": {"channel": "GaN", "host": "Al", "guest": "Zr", "share": 0.3, "nitrogen": 0}, "what": "one cell of amorphous Al₀.₇Zr₀.₃O₁.₆₅", "formula": "Al30Zr13O71", "method": "Quenched from the melt with the learned potential PET-MAD, which also gave the vibrations, and relaxed with its cell in r²SCAN (our DFT code). The gap with vibrations is from one snapshot, so its difference from the gap at rest is noisy. A gap is at Γ. It passes over one filled level for every 20 anions, and up to as many empty ones that are spread over fewer than ten atoms. The optical permittivity is from r²SCAN in VASP.", "check_against_measurements": {"summary": "Barriers for holes were compared with 18 photoemission values from three groups, mostly of simple oxides on GaN. A change of insulator within one group's values was 0.63 eV off, against 1.03 eV for predicting no change, but among the metal oxides alone it was hardly better than predicting no change. Barriers for electrons failed the same check (1.6 eV off, no better than no change), and oxynitrides, the interface's own dipole and the other properties are unchecked.", "properties": {"barrier for holes": {"bar": "missed, with an error in a change of 0.63 eV, where 0.5 was allowed and predicting no change gives 1.03", "least_change_taken_as_resolved": "0.65 eV"}}, "failed": {"barrier for electrons": "an error in a change of 1.63 eV, against a bar of 0.50 and 1.60 for predicting no change"}}, "caveats": ["The hybrid's gaps of these glasses can miss those of real films by about 2 eV either way. Silica's is 9.9 eV against a measured 8.9 (Afanas'ev and Stesmans, 2000), and MgO's barriers on GaN are 2.3 eV for holes and 0.1 for electrons, against a measured 1.2 and 2.8 (Supardan and colleagues, 2019)."], "caution": "Some of these results are doubtful; see the notes after them.", "quench_ps": 14.1, "partly_crystallised": false, "density_g_cm3": 3.663, "optical_permittivity_zz": 3.229, "gap_ev": {"r2scan": 4.52, "hse06": 5.629, "dielectric_dependent_pbe0": 6.958, "dielectric_dependent_pbe0_with_vibrations": 6.942}, "cations": {"Al": {"anions_around": 4.333, "median_bond_angstrom": 1.791}, "Zr": {"anions_around": 6.308, "median_bond_angstrom": 2.13}}, "largest_force_left_ev_angstrom": 0.046, "structure_from_learned_potential": {"lattice_angstrom": [[11.265, 0.0, 0.0], [0.0, 11.265, 0.0], [0.0, 0.0, 11.265]], "sites_fractional": [["O", 0.268, 0.3973, 0.094], ["O", 0.6687, 0.4068, 0.2375], ["Zr", 0.7178, 0.7078, 0.4834], ["Al", 0.0682, 0.6496, 0.9241], ["Al", 0.4613, 0.1751, 0.8946], ["O", 0.1047, 0.4982, 0.9092], ["O", 0.5842, 0.2462, 0.8183], ["Al", 0.4095, 0.138, 0.1106], ["Al", 0.2598, 0.3253, 0.2343], ["O", 0.9227, 0.4326, 0.0735], ["Al", 0.5803, 0.2722, 0.2712], ["O", 0.3826, 0.5728, 0.1955], ["O", 0.0984, 0.0149, 0.9411], ["Al", 0.9901, 0.1417, 0.9197], ["Al", 0.4015, 0.4808, 0.7403], ["Al", 0.3875, 0.719, 0.1417], ["Zr", 0.108, 0.9184, 0.7777], ["O", 0.9862, 0.5926, 0.2224], ["Al", 0.8879, 0.9969, 0.676], ["O", 0.381, 0.4082, 0.6103], ["O", 0.1697, 0.6102, 0.3366], ["O", 0.0141, 0.9331, 0.6026], ["Zr", 0.1065, 0.2098, 0.6829], ["Al", 0.3526, 0.9837, 0.721], ["O", 0.6789, 0.1919, 0.1613], ["O", 0.3933, 0.6467, 0.4398], ["O", 0.0237, 0.2858, 0.8554], ["Al", 0.8951, 0.8905, 0.2705], ["O", 0.8836, 0.769, 0.1663], ["Al", 0.7244, 0.1614, 0.5126], ["O", 0.7271, 0.6045, 0.1115], ["O", 0.7874, 0.3869, 0.7435], ["Zr", 0.7061, 0.8386, 0.8695], ["O", 0.5603, 0.5002, 0.7651], ["O", 0.4579, 0.0747, 0.7781], ["Zr", 0.7097, 0.0618, 0.0445], ["Al", 0.3175, 0.5611, 0.3373], ["O", 0.9906, 0.0807, 0.765], ["O", 0.2056, 0.1754, 0.2591], ["O", 0.3446, 0.451, 0.8832], ["O", 0.7683, 0.0902, 0.6536], ["O", 0.713, 0.5234, 0.5033], ["O", 0.6684, 0.0059, 0.8461], ["Al", 0.6652, 0.4598, 0.088], ["Zr", 0.3732, 0.7493, 0.5722], ["O", 0.8991, 0.2454, 0.2584], ["O", 0.3621, 0.1774, 0.4706], ["O", 0.2393, 0.2777, 0.7657], ["O", 0.8622, 0.8672, 0.7645], ["O", 0.8468, 0.1291, 0.9676], ["Zr", 0.6825, 0.7594, 0.1991], ["Al", 0.1052, 0.8817, 0.4827], ["O", 0.9148, 0.6257, 0.9519], ["O", 0.5405, 0.7623, 0.8391], ["Zr", 0.0925, 0.7448, 0.2164], ["O", 0.7362, 0.4168, 0.9539], ["O", 0.9595, 0.4554, 0.4335], ["O", 0.1103, 0.1751, 0.4953], ["O", 0.3666, 0.6664, 0.9934], ["Al", 0.3857, 0.7368, 0.8571], ["Al", 0.6187, 0.1062, 0.7311], ["O", 0.0648, 0.2127, 0.0609], ["Al", 0.3374, 0.9274, 0.287], ["O", 0.3025, 0.4044, 0.3665], ["O", 0.5762, 0.124, 0.5777], ["O", 0.2791, 0.7944, 0.2284], ["O", 0.7603, 0.8316, 0.3557], ["O", 0.9452, 0.5474, 0.7365], ["O", 0.4625, 0.9714, 0.3597], ["O", 0.5278, 0.1006, 0.0174], ["O", 0.0478, 0.9411, 0.1881], ["O", 0.8571, 0.1044, 0.4284], ["Al", 0.3828, 0.4999, 0.041], ["Al", 0.2262, 0.1257, 0.4069], ["Al", 0.597, 0.65, 0.737], ["Zr", 0.1485, 0.0548, 0.1151], ["O", 0.0093, 0.8301, 0.3709], ["O", 0.6508, 0.1675, 0.3705], ["Al", 0.3992, 0.3381, 0.4778], ["Zr", 0.8634, 0.4652, 0.5942], ["O", 0.6363, 0.6367, 0.332], ["Al", 0.9866, 0.3186, 0.1543], ["O", 0.867, 0.6828, 0.5752], ["Al", 0.056, 0.5052, 0.3259], ["O", 0.0562, 0.7451, 0.7974], ["O", 0.8072, 0.0059, 0.2037], ["O", 0.4299, 0.2468, 0.2181], ["Al", 0.636, 0.4829, 0.3718], ["Zr", 0.9104, 0.4407, 0.8826], ["O", 0.2053, 0.7939, 0.5642], ["Al", 0.8855, 0.6065, 0.1049], ["O", 0.7953, 0.3039, 0.5116], ["O", 0.217, 0.9698, 0.3937], ["O", 0.5325, 0.3701, 0.4036], ["O", 0.3288, 0.1947, 0.9813], ["O", 0.7444, 0.6771, 0.7808], ["O", 0.5166, 0.7966, 0.1645], ["O", 0.4173, 0.9331, 0.5889], ["Al", 0.9013, 0.7032, 0.7315], ["O", 0.5795, 0.7244, 0.5981], ["O", 0.3007, 0.861, 0.8092], ["O", 0.5242, 0.4449, 0.0354], ["Al", 0.7812, 0.1388, 0.2815], ["Al", 0.6541, 0.3863, 0.8252], ["Al", 0.4682, 0.053, 0.4892], ["O", 0.0965, 0.3705, 0.2577], ["O", 0.3774, 0.6422, 0.7264], ["O", 0.3237, 0.0111, 0.1501], ["Zr", 0.2001, 0.3458, 0.9258], ["O", 0.9969, 0.3276, 0.6141], ["O", 0.7085, 0.8699, 0.0383], ["O", 0.1242, 0.7226, 0.0471], ["O", 0.2122, 0.0422, 0.6949], ["Zr", 0.9565, 0.2633, 0.4362]]}, "structure_after_r2scan": {"lattice_angstrom": [[11.268, 0.064, 0.072], [0.064, 11.118, 0.055], [0.072, 0.055, 11.331]], "sites_fractional": [["O", 0.2674, 0.3972, 0.0941], ["O", 0.667, 0.4084, 0.2392], ["Zr", 0.7168, 0.7085, 0.4839], ["Al", 0.068, 0.6528, 0.9243], ["Al", 0.4612, 0.173, 0.8955], ["O", 0.1048, 0.4996, 0.9105], ["O", 0.5833, 0.2459, 0.8182], ["Al", 0.4107, 0.1375, 0.1121], ["Al", 0.2615, 0.3255, 0.235], ["O", 0.9218, 0.4339, 0.0731], ["Al", 0.578, 0.2733, 0.2716], ["O", 0.3827, 0.5706, 0.1961], ["O", 0.1008, 0.0164, 0.9389], ["Al", 0.9911, 0.1417, 0.919], ["Al", 0.4016, 0.4786, 0.7418], ["Al", 0.3902, 0.7182, 0.1411], ["Zr", 0.1097, 0.9193, 0.776], ["O", 0.9905, 0.5914, 0.2181], ["Al", 0.8882, 0.9967, 0.6769], ["O", 0.3801, 0.4088, 0.6114], ["O", 0.1682, 0.6115, 0.338], ["O", 0.0154, 0.9336, 0.6032], ["Zr", 0.1075, 0.2118, 0.6824], ["Al", 0.3532, 0.9848, 0.7196], ["O", 0.6774, 0.1935, 0.1614], ["O", 0.3935, 0.6462, 0.4391], ["O", 0.0236, 0.2866, 0.854], ["Al", 0.8948, 0.8915, 0.2733], ["O", 0.8846, 0.7702, 0.1689], ["Al", 0.7229, 0.1594, 0.5108], ["O", 0.7284, 0.6052, 0.1122], ["O", 0.7883, 0.3875, 0.7453], ["Zr", 0.7051, 0.8364, 0.8713], ["O", 0.5595, 0.499, 0.7653], ["O", 0.458, 0.0729, 0.7794], ["Zr", 0.7109, 0.0628, 0.0442], ["Al", 0.3167, 0.5629, 0.3377], ["O", 0.9893, 0.0805, 0.7649], ["O", 0.2083, 0.1738, 0.2585], ["O", 0.3464, 0.4479, 0.8851], ["O", 0.7671, 0.0888, 0.6516], ["O", 0.7109, 0.5226, 0.5042], ["O", 0.6695, 0.0065, 0.8465], ["Al", 0.666, 0.4596, 0.0892], ["Zr", 0.3728, 0.7466, 0.5729], ["O", 0.8988, 0.2465, 0.2578], ["O", 0.36, 0.1774, 0.4714], ["O", 0.2379, 0.2785, 0.7667], ["O", 0.858, 0.8651, 0.7621], ["O", 0.8486, 0.1313, 0.9692], ["Zr", 0.6843, 0.7614, 0.2001], ["Al", 0.1049, 0.8795, 0.4827], ["O", 0.9144, 0.6301, 0.952], ["O", 0.5393, 0.763, 0.8379], ["Zr", 0.093, 0.7459, 0.2137], ["O", 0.7368, 0.4159, 0.9547], ["O", 0.955, 0.4562, 0.4303], ["O", 0.1094, 0.1754, 0.4945], ["O", 0.3687, 0.6658, 0.9944], ["Al", 0.3852, 0.7365, 0.8575], ["Al", 0.618, 0.1055, 0.73], ["O", 0.0677, 0.2158, 0.0592], ["Al", 0.3379, 0.9252, 0.2876], ["O", 0.2999, 0.4043, 0.3679], ["O", 0.575, 0.1215, 0.577], ["O", 0.2803, 0.7923, 0.2289], ["O", 0.7594, 0.8334, 0.3562], ["O", 0.9472, 0.5467, 0.7358], ["O", 0.4615, 0.9722, 0.3586], ["O", 0.529, 0.1007, 0.0182], ["O", 0.0508, 0.943, 0.1861], ["O", 0.8562, 0.1014, 0.4255], ["Al", 0.3833, 0.498, 0.0413], ["Al", 0.2258, 0.1252, 0.4066], ["Al", 0.598, 0.6498, 0.737], ["Zr", 0.1527, 0.0556, 0.1114], ["O", 0.01, 0.8311, 0.3708], ["O", 0.6499, 0.1672, 0.3703], ["Al", 0.3966, 0.3391, 0.4791], ["Zr", 0.8628, 0.4658, 0.5945], ["O", 0.6372, 0.6386, 0.3336], ["Al", 0.9884, 0.32, 0.1549], ["O", 0.865, 0.681, 0.5751], ["Al", 0.0558, 0.5058, 0.3264], ["O", 0.0551, 0.7461, 0.7959], ["O", 0.8076, 0.0064, 0.2025], ["O", 0.4294, 0.248, 0.2178], ["Al", 0.6347, 0.4831, 0.3739], ["Zr", 0.9098, 0.4421, 0.8827], ["O", 0.2051, 0.7917, 0.5657], ["Al", 0.8869, 0.6063, 0.1049], ["O", 0.7947, 0.3023, 0.5127], ["O", 0.2177, 0.9674, 0.3949], ["O", 0.5299, 0.3705, 0.4045], ["O", 0.3283, 0.1918, 0.9832], ["O", 0.7439, 0.6734, 0.7817], ["O", 0.5177, 0.7967, 0.163], ["O", 0.417, 0.932, 0.5881], ["Al", 0.9006, 0.703, 0.7298], ["O", 0.5782, 0.7244, 0.599], ["O", 0.299, 0.8627, 0.8097], ["O", 0.526, 0.4447, 0.0364], ["Al", 0.7807, 0.1403, 0.2798], ["Al", 0.6549, 0.3859, 0.8276], ["Al", 0.4679, 0.0526, 0.488], ["O", 0.0965, 0.3698, 0.2583], ["O", 0.3747, 0.6416, 0.729], ["O", 0.3262, 0.0082, 0.1495], ["Zr", 0.1993, 0.3453, 0.9275], ["O", 0.9957, 0.3283, 0.6112], ["O", 0.7108, 0.8707, 0.0385], ["O", 0.1253, 0.7266, 0.0445], ["O", 0.213, 0.0442, 0.6915], ["Zr", 0.9548, 0.2618, 0.4351]]}, "notes_on_the_results": {"known_limit": "Against 12 measured cases on GaN and SiC, ten of this method's conduction edges were within about 0.8 eV, as often high as low. MgO's was about 3 eV too low, and that of an oxide of Al and Ti 1.5 eV too high. So a change in the barrier for electrons between insulators was no better than predicting none. "}, "run_times": ["r²SCAN and HSE06 on the channel's crystal in our DFT code (4 atoms): 11 s on 16 vCPUs (Intel Xeon).", "melt, quench and vibrations of the glass with PET-MAD, 6 runs (114 atoms): 2,028 to 2,134 s each on 4 vCPUs (AMD EPYC).", "r²SCAN relaxation of the glass in our DFT code, 6 runs (114 atoms): 77 to 222 s each on 16 vCPUs (AMD EPYC, Intel Xeon).", "levels of the glass in our DFT code, once with HSE06 and twice with dielectric-dependent PBE0, 6 runs (114 atoms): 200 to 488 s each on 16 vCPUs (AMD EPYC, Intel Xeon).", "melt and quench of the insulator on the channel with PET-MAD, 10 runs (299 atoms): 721 to 2,574 s each on 16 vCPUs (AMD EPYC, Intel Xeon).", "r²SCAN relaxation of the stack in our DFT code, 10 runs (389 atoms): 317 to 561 s each on 16 vCPUs (AMD EPYC, Intel Xeon)."]}